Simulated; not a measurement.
{"formula": "KHgNiCl6", "space_group": "C2", "property": "refractive index and optical absorption", "method": {"name": "r²SCAN+U+rVV10 by independent particles, moved to HSE06's gap, without excitons, local fields, phonons or spin–orbit coupling", "program": "dft", "known_error": "We have no test on magnets, and in our tests on 54 other crystals with direct gaps over 1.2 eV, it missed the refractive index measured below the gap by 3% on average."}, "notes": ["HSE06 can hold up moments and open a false gap in a compound that is really a metal, as many with one d electron or a mixed valence are.", "The onsets share the error of HSE06's gap. In our tests on 44 magnetic insulators of 3d metals, HSE06 missed the measured gap, mostly an edge of absorption, by 0.7 eV on average, and was usually too wide.", "Coordinates of k are in the reciprocal axes of the conventional cell.", "The remaining notes are on the crystal's structure and ground state.", "In our tests on five chlorides and bromides, the gap in r²SCAN with a U was up to 1.5 eV too narrow.", "r²SCAN+U+rVV10 can choose the wrong magnetic order, or give one to a crystal that really has none."], "caution": "Some of these results are doubtful; see the notes after them.", "structure": {"cell": {"a": 6.736, "b": 10.764, "c": 6.71, "beta": 92.98}, "sites": [["K", "2a", 0, 0, 0], ["Hg", "2b", 0, 0.6756, 0.5], ["Ni", "2b", 0, 0.3321, 0.5], ["Cl", "4c", 0.1273, 0.4933, 0.7134], ["Cl", "4c", 0.1652, 0.195, 0.721], ["Cl", "4c", 0.2076, 0.8283, 0.7042]], "relaxed_in": "r²SCAN+U+rVV10 (U = 2.4 eV on Ni)", "starting_structure": "a calculated one from the Alexandria database"}, "values": {"refractive_index_at_long_wavelengths": 2.73, "electronic_permittivity": 7.46, "refractive_index_at_589_nm": 1.96, "refractive_index_at_589_nm_by_polarisation": {"at 13° from a": 1.69, "at 16° from c": 1.9, "along b": 2.3}, "birefringence_at_long_wavelengths": 1.299, "birefringence_at_589_nm": 0.612, "abbe_number": null, "onset_of_direct_absorption_at_1_per_μm_eV": 0.66, "onset_above_band_gap_eV": 0.1, "onset_of_direct_absorption_at_10_per_μm_eV": 0.75, "direct_absorption_at_589_nm_per_μm": 9.9, "efficiency_of_an_ideal_solar_cell_0.5_μm_thick_by_direct_absorption_percent": 16.3}, "ground_state": {"method": "r²SCAN+U+rVV10", "program": "dft", "energy_above_hull_meV_per_atom": 113, "magnetic_order": "ferromagnetic", "kind_of_order_is_decided_in_this_method": false}, "notes_on_the_results": {"notes": ["Every transition is moved up by 0.45 eV, which makes the least direct gap 0.66 eV, as in HSE06. The band gap in HSE06 is 0.56 eV, and without phonons nothing is absorbed between the two.", "The transition across r²SCAN+U+rVV10's least direct gap, at a point near k = (0, 0.54, 0.5), is weak: its Kane energy 2|p|²/m is 0.07 eV, as a mean over polarisations. No transition at that point up to 3.0 eV higher has a mean Kane energy of 1 eV. But absorption is strong just above that gap, so the transition across the least direct gap doesn't describe the edge.", "Some polarisation reaches 1 per μm at 0.66 eV, and at 0.76 eV all of them do, a spread of 0.10 eV. The first polarisation lies at 3° from a and the last perpendicular to the ab plane, 86° apart.", "Up to 8 eV, the mean ε₂, smoothed by 0.1 eV, has 5 peaks, of which the lowest in energy and the most prominent are 8.2 at 0.8 eV, 7.8 at 1.3 eV, 2.5 at 2.6 eV and 2.7 at 6.1 eV.", "Light of 589 nm lies above the direct gap, so the index there is the real part of a complex one, which we haven't tested and which can change fast with the wavelength. The mean index doesn't rise from 656 nm to 486, where it is 1.70 and 1.68, so it has no Abbe number.", "Sunlight (AM1.5G) offers 64.3 mA/cm² above the band gap of 0.56 eV, of which a film 500 nm thick on a mirror, with no reflection at its front, absorbs 60.2 by direct transitions. With only the radiative loss of a perfect absorber with that gap, a film's efficiency would be 16.3%. That is as uncertain as the absorption near the edge.", "The shift exceeds the gap that it corrects, so the strength of the absorption near the edge is uncertain. Where that absorption is strong, the index is uncertain too, even at long wavelengths. In a magnet one shift for all transitions is crude, and those within an ion's own shell, which colour many such crystals, are missing. If p, d or f levels of Hg form a band edge, spin–orbit coupling mixes them, which can brighten a weak or forbidden transition, though not one that parity forbids, and can shrink the spread between polarisations.", "The remaining notes are on the crystal's structure and ground state.", "The magnetic order is undecided, since the lowest states are too close to rank with confidence."]}, "run_times": {"this_property": ["HSE06 single point with band energies, 3 runs (9 atoms, 32 k-points, spin-polarised): from 68 s to 2.9 min (both of those: bands at 5 k-points) on 16 vCPUs (Intel Xeon), summing to 5.2 min.", "PBEsol+U single point, 2 runs (9 atoms, 12 k-points, spin-polarised): 13 to 14 s each on 4 vCPUs (Intel Xeon).", "PBEsol+U search for the lowest filling of the orbitals (9 atoms, 12 k-points, spin-polarised, light settings): 16 s on 4 vCPUs (Intel Xeon).", "r²SCAN+U+rVV10 single point with independent-particle optics (9 atoms, 192 k-points, 96-point k-mesh for the optics, 94 bands, k·p interpolation between the k-points, spin-polarised): 53 s on 16 vCPUs (Intel Xeon).", "r²SCAN+U+rVV10 single point with independent-particle optics (9 atoms, 192 k-points, 1 k-point for the optics, 18 empty bands, spin-polarised): 2.0 min on 16 vCPUs (Intel Xeon).", "Together these used 2.2 vCPU-hours."]}}